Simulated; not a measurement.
{"formula": "Y4Mg3Cu2", "space_group": "C2/m", "property": "relaxed structure and formation energy", "method": {"name": "r²SCAN", "program": "dft", "known_error": "On alloys and other crystals with few anions or none in our tests, it missed measured formation enthalpies by 0.05 eV per atom and volumes by 1.5% on average. Its competing phases and elements may have used any of our builds. Put on one zero, their energies agreed within 0.13 meV per atom in nine of ten, but about one magnetic run in fifty ended in another state."}, "notes": ["A learned potential took the relaxation's first steps, and DFT finished it. No distortion of lower symmetry was looked for, except any that an order of spins or orbitals brings, so the crystal may be unstable against one.", "The hull is built from a list of measured and predicted phases of these elements, in the same method. Most of those were relaxed by a learned potential and then loosely by DFT, which in a few left the potential's cell as it was.", "In our tests the cohesive energies of 22 transition metals missed by 0.4 eV per atom on average, and a compound carries its elements' errors in proportion.", "The states at the Fermi level are averaged over about 0.1 eV.", "A label such as Y1 counts that element's sites, in the structure's order.", "The formation energy is relative to hcp Y (ferromagnetic in r²SCAN, unlike the real metal; the moments lower that metal by about 40 meV per Y atom), hcp Mg and fcc Cu.", "Our list of phases has no other structure of this formula, so none was compared."], "values": {"formation_energy_eV_per_atom": -0.096, "energy_above_hull_meV_per_atom": 82, "cohesive_energy_eV_per_atom": 3.36, "band_gap_eV": 0.0, "states_at_fermi_level_per_eV_per_atom": 0.67, "unenhanced_sommerfeld_coefficient_mJ_per_K2_per_mol_of_atoms": 1.58, "density_g_per_cm3": 4.21, "volume_Å3_per_atom": 24.37, "magnetic_order": "none", "dimensions_of_bonding": 3, "is_polar": false, "nearest_neighbours_Å": {"Y–Cu": 2.75, "Mg–Cu": 2.87}, "neighbours": {"Y1": "3 Cu (1 at 2.75 and 2 at 3.11 Å), 4 Mg (1 at 3.25, 2 at 3.32 and 1 at 3.46 Å) and 5 Y (2 at 3.48, 2 at 3.62 and 1 at 3.72 Å)", "Y2": "2 Cu at 2.83 and 2.88 Å (75° apart), 6 Mg (2 at 3.22, 2 at 3.23 and 2 at 3.47 Å) and 3 Y (2 at 3.48 and 1 at 3.56 Å)", "Mg1": "4 Cu at 2.87 Å, 2 Mg at 2.93 Å and 6 Y (4 at 3.22 and 2 at 3.25 Å)", "Mg2": "2 Cu at 2.87 Å, 2 Mg at 2.93 and 3.37 Å and 7 Y at 3.23 to 3.47 Å", "Cu": "5 Y at 2.75 to 3.11 Å and 4 Mg at 2.87 Å"}, "shortest_distances_of_other_pairs_Å": {"Cu–Cu": 3.46}, "lowest_mixture_of_other_formulas": [{"formula": "Y2MgCu2", "space_group": "P4/mbm", "share_of_atoms": 0.556, "formation_energy_eV_per_atom": -0.232, "structure_is_from": "the Materials Project"}, {"formula": "YMg", "space_group": "Pm-3m", "share_of_atoms": 0.444, "formation_energy_eV_per_atom": -0.112, "structure_is_from": "the Materials Project"}], "energy_above_that_mixture_meV_per_atom": 82}, "structure": {"cell": {"a": 14.606, "b": 4.581, "c": 6.778, "beta": 104.69}, "sites": [["Y", "4i", 0.2276, 0, 0.1891], ["Y", "4i", 0.4225, 0, 0.6647], ["Mg", "2a", 0, 0, 0], ["Mg", "4i", 0.1029, 0, 0.6814], ["Cu", "4i", 0.3918, 0, 0.0599]], "relaxed_in": "r²SCAN", "before_relaxation": {"source": "a calculated one from the Alexandria database", "space_group": "C2/m", "cell": {"a": 14.738, "b": 4.529, "c": 6.892, "beta": 105.56}, "sites": [["Y", "4i", 0.227, 0, 0.1887], ["Y", "4i", 0.423, 0, 0.6604], ["Mg", "2a", 0, 0, 0], ["Mg", "4i", 0.1021, 0, 0.6836], ["Cu", "4i", 0.3906, 0, 0.057]]}}, "notes_on_the_results": {"notes": ["Weak moments appear on a coarse mesh of k-points, but not on the finest."]}, "run_times": {"relaxation_and_ground_state": ["The learned potential PET-MAD, first guess at the structure, which DFT may not use (9 atoms): 13 s on 4 vCPUs (AMD EPYC).", "r²SCAN single point, 7 runs (9 atoms): from 9 s (144 k-points, light settings) to 42 s (144 k-points, spin-polarised, light settings) on 4 vCPUs, summing to 3.1 min.", "r²SCAN single point, 4 runs (spin-polarised): from 9 s (9 atoms, 160 k-points, light settings) to 32 s (9 atoms, 432 k-points) on 16 vCPUs (AMD EPYC), summing to 89 s.", "r²SCAN relaxation (9 atoms, 200 k-points, spin-polarised, 6 steps): 36 s on 16 vCPUs (AMD EPYC).", "r²SCAN single point with band energies (9 atoms, 225 k-points, bands at 282 k-points): 13 s on 16 vCPUs (AMD EPYC).", "Together these used 50 vCPU-minutes."]}}